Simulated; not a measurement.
{"material": "amorphous Al₇₁Si₂₂Hf₇ oxynitride with 39% N", "family": "amorphous high-κ oxides", "design": {"base": "Al", "second": "Hf", "second_percent": 7, "third": "Si", "third_percent": 22, "fourth": null, "fourth_percent": 0, "nitrogen": 39}, "nominal_atomic_percent": {"Al": 29.87, "Hf": 2.95, "N": 22.59, "O": 35.33, "Si": 9.26}, "method": "One cell of this glass, which learned potentials quenched from the melt and DFT then relaxed. One cell's values scatter about the glass's. Springs kept the hot anions from pairing. So fast a quench leaves more disorder than a real glass has, and the composition may really crystallise or unmix. VASP then calculated the cells in r²SCAN+rVV10 at one k-point, without spin. A cell counts as relaxed if no force is over 0.15 eV/Å. A learned potential proposes how the ions follow a strain or a field, and directions in which it slides are pinned. That can leave one cell's modulus a fifth too high. The moduli are Voigt's averages, an upper bound. Neighbours are counted within 1.32 times the cation's usual distance to its three nearest anions, and their means are over the cations. The mean bond length averages each kind of bond's median. The formation energy is from the elements' crystals and molecules, whose runs had their own cutoff and k-meshes, with no correction. The electrons' responses are plain r²SCAN's. The spectrum is of independent electrons on a finer mesh, with the empty bands raised by HSE06's shift. Tauc's line is fitted where α is 30,000 to 200,000 per cm, and no gap is given where it ends well below the cells' lowest transitions. The index is at 633 nm, from ε∞ in a finite field, with that spectrum's dispersion.", "check_against_measurements": {"summary": "Against measurements on dense films and bulk glasses of oxides and oxynitrides, this method's mean error, and its root-mean-square error in a change, were: density 1% low and 5% (45 cases); Young's modulus 18% low and 21% (29 cases); index 1% high and 3% (34 cases); dielectric constant κ 3% low and 37% (76 cases); Tauc gap 13% low and 23% (31 cases, and 1 with no value). Over amorphous materials of all sorts, they were 1% high and 2% for 50 bond lengths, and 1% high and 13% for 53 coordination numbers. No formation energy or thermal conductivity was compared.", "properties": {"density": {"bar": "met", "least_change_taken_as_resolved": "12%"}, "Young's modulus": {"bar": "missed, with an error in a change of 21% (23% among films), against a bar of 11% and 64% for predicting no change", "least_change_taken_as_resolved": "26%"}, "refractive index": {"bar": "missed, with an error in a change of 4.1% among films, against a bar of 3.5% and 19% for predicting no change", "least_change_taken_as_resolved": "7%"}, "dielectric constant κ": {"bar": "missed, with an error in a change of 37% (45% among films), against a bar of 15% and 90% for predicting no change", "least_change_taken_as_resolved": "57%"}, "Tauc gap": {"bar": "missed, with an error in a change of 23%, against a bar of 9% and 39% for predicting no change", "least_change_taken_as_resolved": "26%"}, "mean bond length": {"bar": "missed, with an error in a change of 2.7% among films, against a bar of 2% and 22% for predicting no change", "least_change_taken_as_resolved": "4%"}, "mean coordination number": {"bar": "missed, with an error in a change of 13% (15% among films), against a bar of 10% and 69% for predicting no change", "least_change_taken_as_resolved": "17%"}}}, "atoms_in_the_cell": {"Al": 30, "Hf": 3, "N": 22, "O": 36, "Si": 9}, "density_g_per_cm3": 3.748, "youngs_modulus_gpa": 182.549, "mean_coordination": 4.548, "mean_bond_length_angstrom": 1.858, "formation_energy_ev_per_atom": -2.401, "static_dielectric_constant": 11.632, "refractive_index": 1.875, "tauc_gap_ev": 4.897, "bulk_modulus_gpa": 129.525, "shear_modulus_gpa": 72.148, "electronic_dielectric_constant": 3.431, "hse06_gap_between_levels_at_gamma_ev": 4.768, "failures": [], "structure_from_the_learned_potential": {"cubic_cell_side_angstrom": 10.337, "positions_angstrom": {"Al": [[1.551, 9.876, 3.552], [5.832, 5.514, 6.588], [6.473, 10.035, 3.894], [9.437, 8.959, 3.092], [3.512, 6.691, 4.478], [8.557, 0.573, 1.537], [9.741, 2.68, 6.911], [5.898, 1.945, 0.168], [5.815, 9.736, 0.956], [4.157, 4.805, 2.157], [1.296, 4.806, 3.128], [7.911, 4.035, 5.665], [0.554, 0.077, 6.314], [5.007, 4.953, 9.362], [10.078, 5.658, 9.126], [8.513, 7.27, 5.587], [4.674, 7.324, 1.1], [4.232, 1.47, 2.362], [2.398, 3.602, 0.584], [3.342, 9.62, 0.267], [3.008, 8.947, 6.621], [0.869, 8.758, 8.943], [4.886, 7.604, 8.589], [5.563, 3.173, 4.669], [9.774, 2.772, 0.421], [1.609, 7.039, 1.313], [2.545, 2.363, 4.911], [1.345, 0.727, 1.286], [0.698, 0.999, 9.098], [0.736, 5.279, 5.992]], "Hf": [[9.925, 1.951, 3.8], [6.427, 6.595, 3.48], [8.101, 10.271, 8.838]], "N": [[7.101, 0.507, 0.339], [8.804, 2.442, 1.999], [6.45, 7.884, 1.72], [4.856, 8.69, 10.034], [10.089, 9.94, 8.021], [1.655, 10.035, 10.063], [2.279, 5.243, 1.645], [7.43, 2.951, 4.261], [1.164, 2.335, 0.57], [1.194, 5.185, 7.812], [7.514, 8.303, 6.804], [3.735, 6.199, 8.726], [0.956, 7.004, 9.792], [0.099, 0.353, 2.599], [0.838, 7.975, 2.882], [9.453, 4.478, 0.014], [0.736, 2.467, 8.044], [6.209, 6.273, 8.245], [5.903, 3.304, 9.264], [5.91, 3.683, 6.429], [1.845, 5.882, 4.581], [7.752, 8.296, 9.486]], "O": [[5.34, 0.019, 2.641], [3.026, 8.075, 1.209], [4.435, 0.836, 0.519], [4.778, 6.34, 5.546], [8.862, 6.709, 1.063], [2.735, 0.308, 2.355], [1.997, 7.908, 7.679], [8.099, 0.003, 3.348], [7.419, 5.779, 5.468], [6.88, 1.198, 7.893], [9.958, 5.019, 2.77], [9.649, 1.337, 5.774], [0.305, 9.119, 4.961], [8.955, 6.335, 7.957], [9.806, 4.042, 5.699], [1.589, 0.888, 4.758], [8.168, 3.32, 7.38], [4.747, 8.682, 7.051], [8.917, 9.106, 1.345], [10.222, 6.834, 5.653], [7.505, 4.842, 2.188], [2.583, 3.383, 6.363], [9.407, 1.158, 10.006], [4.164, 2.154, 4.175], [2.673, 8.279, 4.955], [5.988, 8.345, 4.545], [6.139, 0.157, 5.562], [3.699, 3.109, 1.691], [2.225, 0.052, 6.984], [4.376, 6.726, 2.914], [5.288, 4.589, 3.574], [4.968, 5.552, 0.727], [2.981, 3.672, 9.205], [8.369, 7.63, 3.859], [6.074, 2.541, 1.886], [1.326, 3.15, 3.789]], "Si": [[6.108, 8.978, 6.1], [1.994, 3.571, 7.898], [7.894, 7.953, 0.79], [7.627, 7.23, 8.204], [7.392, 3.192, 2.591], [9.0, 5.175, 1.486], [6.587, 2.809, 7.798], [1.005, 7.524, 4.539], [2.134, 6.473, 8.556]]}}, "structure_relaxed_by_dft": {"cubic_cell_side_angstrom": 10.321, "positions_angstrom": {"Al": [[1.522, 9.879, 3.554], [5.83, 5.512, 6.578], [6.474, 10.051, 3.901], [9.423, 8.944, 3.102], [3.514, 6.671, 4.463], [8.563, 0.577, 1.532], [9.712, 2.663, 6.914], [5.889, 1.928, 0.158], [5.808, 9.712, 0.966], [4.149, 4.795, 2.143], [1.287, 4.781, 3.114], [7.894, 4.019, 5.658], [0.561, 0.089, 6.318], [4.955, 4.92, 9.334], [10.05, 5.652, 9.112], [8.517, 7.261, 5.587], [4.681, 7.307, 1.108], [4.225, 1.466, 2.358], [2.392, 3.591, 0.58], [3.346, 9.583, 0.231], [3.009, 8.937, 6.616], [0.856, 8.747, 8.944], [4.883, 7.58, 8.568], [5.544, 3.156, 4.662], [9.756, 2.77, 0.424], [1.606, 7.037, 1.319], [2.523, 2.358, 4.896], [1.359, 0.726, 1.296], [0.715, 1.027, 9.124], [0.739, 5.253, 5.968]], "Hf": [[9.87, 1.922, 3.824], [6.409, 6.575, 3.516], [8.103, 10.259, 8.828]], "N": [[7.098, 0.497, 0.34], [8.794, 2.446, 1.995], [6.438, 7.864, 1.725], [4.866, 8.662, 10.009], [10.092, 9.94, 8.02], [1.652, 10.009, 10.064], [2.271, 5.226, 1.634], [7.417, 2.934, 4.253], [1.166, 2.31, 0.516], [1.183, 5.176, 7.794], [7.501, 8.295, 6.795], [3.728, 6.172, 8.635], [0.958, 6.986, 9.78], [0.09, 0.364, 2.582], [0.851, 7.979, 2.881], [9.414, 4.47, 0.013], [0.753, 2.457, 8.014], [6.204, 6.258, 8.234], [5.871, 3.288, 9.242], [5.898, 3.679, 6.413], [1.85, 5.863, 4.564], [7.762, 8.281, 9.478]], "O": [[5.348, 0.03, 2.641], [3.033, 8.055, 1.189], [4.426, 0.811, 0.518], [4.845, 6.343, 5.468], [8.867, 6.713, 1.069], [2.726, 0.331, 2.394], [1.994, 7.916, 7.681], [8.106, 0.027, 3.373], [7.423, 5.77, 5.457], [6.876, 1.189, 7.88], [9.94, 5.03, 2.77], [9.592, 1.314, 5.794], [0.302, 9.111, 4.952], [8.944, 6.334, 7.93], [9.786, 4.022, 5.686], [1.526, 0.909, 4.764], [8.147, 3.32, 7.372], [4.742, 8.662, 7.038], [8.9, 9.1, 1.36], [10.226, 6.821, 5.647], [7.484, 4.851, 2.2], [2.583, 3.4, 6.333], [9.382, 1.166, 9.985], [4.146, 2.134, 4.172], [2.672, 8.237, 4.971], [5.997, 8.363, 4.533], [6.107, 0.184, 5.566], [3.682, 3.095, 1.692], [2.251, 0.075, 6.951], [4.372, 6.714, 2.901], [5.264, 4.567, 3.565], [4.937, 5.538, 0.702], [2.988, 3.68, 9.187], [8.361, 7.619, 3.86], [6.065, 2.53, 1.871], [1.303, 3.136, 3.775]], "Si": [[6.101, 8.979, 6.095], [1.996, 3.573, 7.874], [7.884, 7.945, 0.801], [7.614, 7.221, 8.196], [7.377, 3.188, 2.583], [8.98, 5.178, 1.485], [6.563, 2.803, 7.784], [1.015, 7.516, 4.532], [2.122, 6.466, 8.534]]}}, "run_times": ["melt and quench on the learned potential PET-MAD-S 1.6 (with VASP's single points, to correct its pressure), 6 runs (100 to 102 atoms): 3,329 to 5,841 s each on 4 vCPUs (AMD EPYC, Intel Xeon).", "r²SCAN+rVV10 relaxation in VASP, 6 runs (100 to 102 atoms): 248 to 385 s each on 16 vCPUs (AMD EPYC).", "r²SCAN response to a field in VASP, 4 runs (100 to 102 atoms): 896 to 1,325 s each on 16 vCPUs (AMD EPYC, Intel Xeon).", "r²SCAN+rVV10 force constants in VASP, 4 runs (100 to 102 atoms): 376 to 1,277 s each on 16 vCPUs (AMD EPYC, Intel Xeon).", "r²SCAN+rVV10 elastic constants in VASP, 6 runs (100 to 102 atoms): 632 to 991 s each on 16 vCPUs (AMD EPYC, Intel Xeon).", "HSE06 levels in VASP, 4 runs (100 to 102 atoms): 104 to 133 s each on 16 vCPUs (AMD EPYC).", "r²SCAN optical spectrum in VASP, 4 runs (100 to 102 atoms): 298 to 674 s each on 16 vCPUs (AMD EPYC)."]}